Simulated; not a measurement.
{"series": "A free film of Hf0.5Zr0.5O2 with faces that come from the fluorite cube's {110}, 8 layers of cations thick, at its crystal's own lattice, with 1 × (HF taken up) on each face of the cell", "what_changes": "the phase and its face", "about": "These values are gathered from the members' own records, and the series may have further members that aren't given here. A pair of members is compared in the methods that have both. The methods disagree on it if two put it in opposite orders, each by more than any stated margin, and it's otherwise too close to tell if one is within that margin. Signs are counted likewise. A percentage is null where the mean size is within the margin. Agreement between methods doesn't show that they're right.", "quantities": [{"quantity": "the mean surface energy of its two faces, against free HF at 0 K, in J/m²", "methods_and_checks": ["Single points, in VASP unless another code is named, on r²SCAN+rVV10 structures that the learned potential PET-MAD searched, at 0 K with static nuclei. One-shot HSE06 is HSE06's energy and levels on r²SCAN+rVV10's orbitals, without self-consistency. It hasn't been checked against measurements. A search with twice the effort, from another seed, found a lower form, by over 0.02 J/m², in 3 of 34 films with an ending or moved ions that keep their phase. The largest gain was 0.09 J/m², or 8% of their mean surface energy. The records give the forms so found, but a film with no such start may have missed as much."], "members": [{"member": "monoclinic (P2₁/c), (-101)", "note": "The bare film that its change counts from lies on another cut of the crystal, so that change includes rearranging the film from one cut to the other.", "r²SCAN+rVV10": 0.596, "r²SCAN": 0.383, "PBEsol": 0.364, "LDA": 0.488, "one-shot HSE06": 0.292}, {"member": "monoclinic (P2₁/c), (011)", "r²SCAN+rVV10": 0.63, "r²SCAN": 0.439, "PBEsol": 0.417, "LDA": 0.507, "one-shot HSE06": 0.361}, {"member": "monoclinic (P2₁/c), (110)", "r²SCAN+rVV10": 0.728, "r²SCAN": 0.534, "PBEsol": 0.489, "LDA": 0.579, "one-shot HSE06": 0.453}, {"member": "polar orthorhombic (Pca2₁), (011)", "note": "A film that we count as having left this phase is 0.10 J/m² lower in r²SCAN+rVV10. Its faces have over 11 μC/cm² of uncancelled charge. Any faces with which it leaves its phase are passed over, so its faces needn't be those that it has at other thicknesses. The bare film that its change counts from is only metastable, 0.35 J/m² over one that has left the phase, in r²SCAN+rVV10."}, {"member": "polar orthorhombic (Pca2₁), (101)", "note": "A film that we count as having left this phase is 0.11 J/m² lower in r²SCAN+rVV10. Its faces have over 11 μC/cm² of uncancelled charge. Any faces with which it leaves its phase are passed over, so its faces needn't be those that it has at other thicknesses. The bare film that its change counts from is only metastable, 0.21 J/m² over one that has left the phase, in r²SCAN+rVV10."}, {"member": "polar orthorhombic (Pca2₁), (110)", "r²SCAN+rVV10": 0.715, "r²SCAN": 0.51, "PBEsol": 0.472, "LDA": 0.555, "one-shot HSE06": 0.428, "HSE06": 0.424}, {"member": "tetragonal (P4₂/nmc), (100)", "note": "A film that we count as having left this phase is 0.01 J/m² lower in r²SCAN+rVV10. The bare film that its change counts from is only metastable, 0.30 J/m² over one that has left the phase, in r²SCAN+rVV10.", "r²SCAN+rVV10": 0.641, "r²SCAN": 0.432, "PBEsol": 0.408, "LDA": 0.509, "one-shot HSE06": 0.365, "HSE06": 0.36}, {"member": "tetragonal (P4₂/nmc), (112)", "note": "A film that we count as having left this phase is 0.15 J/m² lower in r²SCAN+rVV10. Any faces with which it leaves its phase are passed over, so its faces needn't be those that it has at other thicknesses.", "r²SCAN+rVV10": 0.677, "r²SCAN": 0.445, "PBEsol": 0.415, "LDA": 0.566, "one-shot HSE06": 0.343, "HSE06": 0.342}], "agreement": {"margin": 0.02, "all methods": {"on_each_member's_sign": {"agree": 6, "disagree": 0}, "on_each_pair's_order": {"agree": 8, "disagree": 1, "too_close_to_tell": 6}}, "r²SCAN against r²SCAN+rVV10": {"on_each_member's_sign": {"agree": 6, "disagree": 0}, "on_each_pair's_order": {"agree": 11, "disagree": 0, "too_close_to_tell": 4}, "mean_difference": -0.207, "mean_absolute_difference_as_percent_of_the_mean_size": 31.2, "mean_absolute_difference_in_changes_between_members_as_percent_of_their_mean_size": 28.0}, "PBEsol against r²SCAN+rVV10": {"on_each_member's_sign": {"agree": 6, "disagree": 0}, "on_each_pair's_order": {"agree": 11, "disagree": 0, "too_close_to_tell": 4}, "mean_difference": -0.237, "mean_absolute_difference_as_percent_of_the_mean_size": 35.7, "mean_absolute_difference_in_changes_between_members_as_percent_of_their_mean_size": 29.9}, "LDA against r²SCAN+rVV10": {"on_each_member's_sign": {"agree": 6, "disagree": 0}, "on_each_pair's_order": {"agree": 10, "disagree": 0, "too_close_to_tell": 5}, "mean_difference": -0.131, "mean_absolute_difference_as_percent_of_the_mean_size": 19.6, "mean_absolute_difference_in_changes_between_members_as_percent_of_their_mean_size": 40.3}, "one-shot HSE06 against r²SCAN+rVV10": {"on_each_member's_sign": {"agree": 6, "disagree": 0}, "on_each_pair's_order": {"agree": 11, "disagree": 1, "too_close_to_tell": 3}, "mean_difference": -0.291, "mean_absolute_difference_as_percent_of_the_mean_size": 43.8, "mean_absolute_difference_in_changes_between_members_as_percent_of_their_mean_size": 44.5}, "HSE06 against r²SCAN+rVV10": {"on_each_member's_sign": {"agree": 3, "disagree": 0}, "on_each_pair's_order": {"agree": 2, "disagree": 0, "too_close_to_tell": 1}, "mean_difference": -0.302, "mean_absolute_difference_as_percent_of_the_mean_size": 44.6, "mean_absolute_difference_in_changes_between_members_as_percent_of_their_mean_size": 73.0}}}, {"quantity": "the film's energy over the compound's usual crystal, against free HF at 0 K, in meV per cation", "methods_and_checks": ["Single points, in VASP unless another code is named, on r²SCAN+rVV10 structures that the learned potential PET-MAD searched, at 0 K with static nuclei. One-shot HSE06 is HSE06's energy and levels on r²SCAN+rVV10's orbitals, without self-consistency. It hasn't been checked against measurements. A search with twice the effort, from another seed, found a lower form, by over 0.02 J/m², in 3 of 34 films with an ending or moved ions that keep their phase. The largest gain was 0.09 J/m², or 8% of their mean surface energy. The records give the forms so found, but a film with no such start may have missed as much."], "members": [{"member": "monoclinic (P2₁/c), (-101)", "note": "The bare film that its change counts from lies on another cut of the crystal, so that change includes rearranging the film from one cut to the other.", "r²SCAN+rVV10": 162.9, "r²SCAN": 104.6, "PBEsol": 99.6, "LDA": 133.4, "one-shot HSE06": 79.8}, {"member": "monoclinic (P2₁/c), (011)", "r²SCAN+rVV10": 184.9, "r²SCAN": 128.7, "PBEsol": 122.3, "LDA": 148.8, "one-shot HSE06": 105.8}, {"member": "monoclinic (P2₁/c), (110)", "r²SCAN+rVV10": 217.3, "r²SCAN": 159.4, "PBEsol": 145.7, "LDA": 172.7, "one-shot HSE06": 135.0}, {"member": "polar orthorhombic (Pca2₁), (011)", "note": "A film that we count as having left this phase is 0.10 J/m² lower in r²SCAN+rVV10. Its faces have over 11 μC/cm² of uncancelled charge. Any faces with which it leaves its phase are passed over, so its faces needn't be those that it has at other thicknesses. The bare film that its change counts from is only metastable, 0.35 J/m² over one that has left the phase, in r²SCAN+rVV10.", "r²SCAN+rVV10": 303.8, "r²SCAN": 256.3, "PBEsol": 242.0, "LDA": 261.5, "one-shot HSE06": 241.9}, {"member": "polar orthorhombic (Pca2₁), (101)", "note": "A film that we count as having left this phase is 0.11 J/m² lower in r²SCAN+rVV10. Its faces have over 11 μC/cm² of uncancelled charge. Any faces with which it leaves its phase are passed over, so its faces needn't be those that it has at other thicknesses. The bare film that its change counts from is only metastable, 0.21 J/m² over one that has left the phase, in r²SCAN+rVV10.", "r²SCAN+rVV10": 298.7, "r²SCAN": 250.5, "PBEsol": 240.7, "LDA": 260.8, "one-shot HSE06": 233.3, "HSE06": 231.7}, {"member": "polar orthorhombic (Pca2₁), (110)", "r²SCAN+rVV10": 244.6, "r²SCAN": 201.9, "PBEsol": 191.5, "LDA": 203.2, "one-shot HSE06": 189.6, "HSE06": 188.8}, {"member": "tetragonal (P4₂/nmc), (100)", "note": "A film that we count as having left this phase is 0.01 J/m² lower in r²SCAN+rVV10. The bare film that its change counts from is only metastable, 0.30 J/m² over one that has left the phase, in r²SCAN+rVV10.", "r²SCAN+rVV10": 280.1, "r²SCAN": 238.6, "PBEsol": 224.7, "LDA": 231.8, "one-shot HSE06": 231.1, "HSE06": 228.5}, {"member": "tetragonal (P4₂/nmc), (112)", "note": "A film that we count as having left this phase is 0.15 J/m² lower in r²SCAN+rVV10. Any faces with which it leaves its phase are passed over, so its faces needn't be those that it has at other thicknesses.", "r²SCAN+rVV10": 288.5, "r²SCAN": 241.3, "PBEsol": 225.4, "LDA": 246.6, "one-shot HSE06": 224.2, "HSE06": 222.6}], "agreement": {"margin": 3.0, "all methods": {"on_each_member's_sign": {"agree": 8, "disagree": 0}, "on_each_pair's_order": {"agree": 25, "disagree": 1, "too_close_to_tell": 2}}, "r²SCAN against r²SCAN+rVV10": {"on_each_member's_sign": {"agree": 8, "disagree": 0}, "on_each_pair's_order": {"agree": 27, "disagree": 0, "too_close_to_tell": 1}, "mean_difference": -49.9, "mean_absolute_difference_as_percent_of_the_mean_size": 20.2, "mean_absolute_difference_in_changes_between_members_as_percent_of_their_mean_size": 12.3}, "PBEsol against r²SCAN+rVV10": {"on_each_member's_sign": {"agree": 8, "disagree": 0}, "on_each_pair's_order": {"agree": 26, "disagree": 0, "too_close_to_tell": 2}, "mean_difference": -61.1, "mean_absolute_difference_as_percent_of_the_mean_size": 24.7, "mean_absolute_difference_in_changes_between_members_as_percent_of_their_mean_size": 10.3}, "LDA against r²SCAN+rVV10": {"on_each_member's_sign": {"agree": 8, "disagree": 0}, "on_each_pair's_order": {"agree": 27, "disagree": 0, "too_close_to_tell": 1}, "mean_difference": -40.2, "mean_absolute_difference_as_percent_of_the_mean_size": 16.3, "mean_absolute_difference_in_changes_between_members_as_percent_of_their_mean_size": 10.4}, "one-shot HSE06 against r²SCAN+rVV10": {"on_each_member's_sign": {"agree": 8, "disagree": 0}, "on_each_pair's_order": {"agree": 26, "disagree": 1, "too_close_to_tell": 1}, "mean_difference": -67.5, "mean_absolute_difference_as_percent_of_the_mean_size": 27.3, "mean_absolute_difference_in_changes_between_members_as_percent_of_their_mean_size": 23.7}, "HSE06 against r²SCAN+rVV10": {"on_each_member's_sign": {"agree": 4, "disagree": 0}, "on_each_pair's_order": {"agree": 5, "disagree": 1}, "mean_difference": -60.1, "mean_absolute_difference_as_percent_of_the_mean_size": 21.6, "mean_absolute_difference_in_changes_between_members_as_percent_of_their_mean_size": 33.0}}}, {"quantity": "the film's gap, in eV", "methods_and_checks": ["Single points, in VASP unless another code is named, on r²SCAN+rVV10 structures that the learned potential PET-MAD searched, at 0 K with static nuclei. One-shot HSE06 is HSE06's energy and levels on r²SCAN+rVV10's orbitals, without self-consistency. The crystals' ionisation energies in HSE06, one-shot or self-consistent, against 9 from photoemission on oxides and GaN: 7% off on average (our mark is 10%), and 3 are too large in size; the changes between them are 71% off (mark 50%), and 24 of 27 go the right way. This missed our marks. A search with twice the effort, from another seed, found a lower form, by over 0.02 J/m², in 3 of 34 films with an ending or moved ions that keep their phase. The largest gain was 0.09 J/m², or 8% of their mean surface energy. The records give the forms so found, but a film with no such start may have missed as much. With hydrogen on the faces, the levels depend on which of several nearly tied arrangements is lowest. In 33 of our first 94 watered films with several forms, those within 0.1 eV of each other differed by over 0.5 eV in the vacuum's step, and by up to 1.9 eV, or 30% of an ionisation energy. One-shot gaps are wider than self-consistent ones by 10% in TiO2, 32% in CeO2, and within 5% of them in our other compounds that had both."], "members": [{"member": "monoclinic (P2₁/c), (-101)", "note": "The bare film that its change counts from lies on another cut of the crystal, so that change includes rearranging the film from one cut to the other.", "r²SCAN+rVV10": 4.38, "one-shot HSE06": 5.57}, {"member": "monoclinic (P2₁/c), (011)", "r²SCAN+rVV10": 4.39, "one-shot HSE06": 5.59}, {"member": "monoclinic (P2₁/c), (110)", "r²SCAN+rVV10": 4.37, "one-shot HSE06": 5.58}, {"member": "polar orthorhombic (Pca2₁), (011)", "note": "A film that we count as having left this phase is 0.10 J/m² lower in r²SCAN+rVV10. Its faces have over 11 μC/cm² of uncancelled charge. Any faces with which it leaves its phase are passed over, so its faces needn't be those that it has at other thicknesses. The bare film that its change counts from is only metastable, 0.35 J/m² over one that has left the phase, in r²SCAN+rVV10.", "r²SCAN+rVV10": 3.36, "one-shot HSE06": 4.58}, {"member": "polar orthorhombic (Pca2₁), (101)", "note": "A film that we count as having left this phase is 0.11 J/m² lower in r²SCAN+rVV10. Its faces have over 11 μC/cm² of uncancelled charge. Any faces with which it leaves its phase are passed over, so its faces needn't be those that it has at other thicknesses. The bare film that its change counts from is only metastable, 0.21 J/m² over one that has left the phase, in r²SCAN+rVV10.", "r²SCAN+rVV10": 3.35, "one-shot HSE06": 4.61, "HSE06": 4.42}, {"member": "polar orthorhombic (Pca2₁), (110)", "r²SCAN+rVV10": 4.49, "one-shot HSE06": 5.74, "HSE06": 5.64}, {"member": "tetragonal (P4₂/nmc), (100)", "note": "A film that we count as having left this phase is 0.01 J/m² lower in r²SCAN+rVV10. The bare film that its change counts from is only metastable, 0.30 J/m² over one that has left the phase, in r²SCAN+rVV10.", "r²SCAN+rVV10": 4.62, "one-shot HSE06": 5.85, "HSE06": 5.76}, {"member": "tetragonal (P4₂/nmc), (112)", "note": "A film that we count as having left this phase is 0.15 J/m² lower in r²SCAN+rVV10. Any faces with which it leaves its phase are passed over, so its faces needn't be those that it has at other thicknesses.", "r²SCAN+rVV10": 4.47, "one-shot HSE06": 5.74, "HSE06": 5.62}], "agreement": {"margin": 0.05, "all methods": {"on_each_member's_sign": {"agree": 8, "disagree": 0}, "on_each_pair's_order": {"agree": 23, "disagree": 0, "too_close_to_tell": 5}}, "one-shot HSE06 against r²SCAN+rVV10": {"on_each_member's_sign": {"agree": 8, "disagree": 0}, "on_each_pair's_order": {"agree": 23, "disagree": 0, "too_close_to_tell": 5}, "mean_difference": 1.23, "mean_absolute_difference_as_percent_of_the_mean_size": 29.4, "mean_absolute_difference_in_changes_between_members_as_percent_of_their_mean_size": 6.7}, "HSE06 against r²SCAN+rVV10": {"on_each_member's_sign": {"agree": 4, "disagree": 0}, "on_each_pair's_order": {"agree": 5, "disagree": 0, "too_close_to_tell": 1}, "mean_difference": 1.13, "mean_absolute_difference_as_percent_of_the_mean_size": 26.6, "mean_absolute_difference_in_changes_between_members_as_percent_of_their_mean_size": 6.5}}}, {"quantity": "the crystal's ionisation energy through the film's faces, as their mean, in eV", "methods_and_checks": ["Single points, in VASP unless another code is named, on r²SCAN+rVV10 structures that the learned potential PET-MAD searched, at 0 K with static nuclei. One-shot HSE06 is HSE06's energy and levels on r²SCAN+rVV10's orbitals, without self-consistency. The crystals' ionisation energies in HSE06, one-shot or self-consistent, against 9 from photoemission on oxides and GaN: 7% off on average (our mark is 10%), and 3 are too large in size; the changes between them are 71% off (mark 50%), and 24 of 27 go the right way. This missed our marks. A search with twice the effort, from another seed, found a lower form, by over 0.02 J/m², in 3 of 34 films with an ending or moved ions that keep their phase. The largest gain was 0.09 J/m², or 8% of their mean surface energy. The records give the forms so found, but a film with no such start may have missed as much. With hydrogen on the faces, the levels depend on which of several nearly tied arrangements is lowest. In 33 of our first 94 watered films with several forms, those within 0.1 eV of each other differed by over 0.5 eV in the vacuum's step, and by up to 1.9 eV, or 30% of an ionisation energy. One-shot gaps are wider than self-consistent ones by 10% in TiO2, 32% in CeO2, and within 5% of them in our other compounds that had both."], "members": [{"member": "monoclinic (P2₁/c), (-101)", "note": "The bare film that its change counts from lies on another cut of the crystal, so that change includes rearranging the film from one cut to the other.", "r²SCAN+rVV10": 7.65, "one-shot HSE06": 8.39}, {"member": "monoclinic (P2₁/c), (011)", "r²SCAN+rVV10": 7.6, "one-shot HSE06": 8.33}, {"member": "monoclinic (P2₁/c), (110)", "r²SCAN+rVV10": 7.7, "one-shot HSE06": 8.43}, {"member": "polar orthorhombic (Pca2₁), (011)", "note": "A film that we count as having left this phase is 0.10 J/m² lower in r²SCAN+rVV10. Its faces have over 11 μC/cm² of uncancelled charge. Any faces with which it leaves its phase are passed over, so its faces needn't be those that it has at other thicknesses. The bare film that its change counts from is only metastable, 0.35 J/m² over one that has left the phase, in r²SCAN+rVV10."}, {"member": "polar orthorhombic (Pca2₁), (101)", "note": "A film that we count as having left this phase is 0.11 J/m² lower in r²SCAN+rVV10. Its faces have over 11 μC/cm² of uncancelled charge. Any faces with which it leaves its phase are passed over, so its faces needn't be those that it has at other thicknesses. The bare film that its change counts from is only metastable, 0.21 J/m² over one that has left the phase, in r²SCAN+rVV10."}, {"member": "polar orthorhombic (Pca2₁), (110)", "r²SCAN+rVV10": 7.6, "one-shot HSE06": 8.35, "HSE06": 8.37}, {"member": "tetragonal (P4₂/nmc), (100)", "note": "A film that we count as having left this phase is 0.01 J/m² lower in r²SCAN+rVV10. The bare film that its change counts from is only metastable, 0.30 J/m² over one that has left the phase, in r²SCAN+rVV10.", "r²SCAN+rVV10": 7.64, "one-shot HSE06": 8.34, "HSE06": 8.35}, {"member": "tetragonal (P4₂/nmc), (112)", "note": "A film that we count as having left this phase is 0.15 J/m² lower in r²SCAN+rVV10. Any faces with which it leaves its phase are passed over, so its faces needn't be those that it has at other thicknesses.", "r²SCAN+rVV10": 8.68, "one-shot HSE06": 9.39, "HSE06": 9.47}], "agreement": {"margin": 0.05, "all methods": {"on_each_member's_sign": {"agree": 6, "disagree": 0}, "on_each_pair's_order": {"agree": 8, "disagree": 0, "too_close_to_tell": 7}}, "one-shot HSE06 against r²SCAN+rVV10": {"on_each_member's_sign": {"agree": 6, "disagree": 0}, "on_each_pair's_order": {"agree": 8, "disagree": 0, "too_close_to_tell": 7}, "mean_difference": 0.727, "mean_absolute_difference_as_percent_of_the_mean_size": 9.3, "mean_absolute_difference_in_changes_between_members_as_percent_of_their_mean_size": 6.0}, "HSE06 against r²SCAN+rVV10": {"on_each_member's_sign": {"agree": 3, "disagree": 0}, "on_each_pair's_order": {"agree": 2, "disagree": 0, "too_close_to_tell": 1}, "mean_difference": 0.757, "mean_absolute_difference_as_percent_of_the_mean_size": 9.5, "mean_absolute_difference_in_changes_between_members_as_percent_of_their_mean_size": 7.4}}}, {"quantity": "the energy of the change from the bare film, against free HF at 0 K, in eV for each (HF taken up)", "methods_and_checks": ["Single points, in VASP unless another code is named, on r²SCAN+rVV10 structures that the learned potential PET-MAD searched, at 0 K with static nuclei. One-shot HSE06 is HSE06's energy and levels on r²SCAN+rVV10's orbitals, without self-consistency. It hasn't been checked against measurements. A search with twice the effort, from another seed, found a lower form, by over 0.02 J/m², in 3 of 34 films with an ending or moved ions that keep their phase. The largest gain was 0.09 J/m², or 8% of their mean surface energy. The records give the forms so found, but a film with no such start may have missed as much."], "members": [{"member": "monoclinic (P2₁/c), (-101)", "note": "The bare film that its change counts from lies on another cut of the crystal, so that change includes rearranging the film from one cut to the other.", "r²SCAN+rVV10": -2.472, "r²SCAN": -2.504, "PBEsol": -2.271, "LDA": -2.384, "one-shot HSE06": -2.454}, {"member": "monoclinic (P2₁/c), (011)", "r²SCAN+rVV10": -2.951, "r²SCAN": -2.88, "PBEsol": -2.679, "LDA": -2.932, "one-shot HSE06": -2.783}, {"member": "monoclinic (P2₁/c), (110)", "r²SCAN+rVV10": -2.566, "r²SCAN": -2.484, "PBEsol": -2.293, "LDA": -2.529, "one-shot HSE06": -2.362}, {"member": "polar orthorhombic (Pca2₁), (011)", "note": "A film that we count as having left this phase is 0.10 J/m² lower in r²SCAN+rVV10. Its faces have over 11 μC/cm² of uncancelled charge. Any faces with which it leaves its phase are passed over, so its faces needn't be those that it has at other thicknesses. The bare film that its change counts from is only metastable, 0.35 J/m² over one that has left the phase, in r²SCAN+rVV10.", "r²SCAN+rVV10": -2.639, "r²SCAN": -2.544, "PBEsol": -2.371, "LDA": -2.648, "one-shot HSE06": -2.42}, {"member": "polar orthorhombic (Pca2₁), (101)", "note": "A film that we count as having left this phase is 0.11 J/m² lower in r²SCAN+rVV10. Its faces have over 11 μC/cm² of uncancelled charge. Any faces with which it leaves its phase are passed over, so its faces needn't be those that it has at other thicknesses. The bare film that its change counts from is only metastable, 0.21 J/m² over one that has left the phase, in r²SCAN+rVV10.", "r²SCAN+rVV10": -2.989, "r²SCAN": -2.914, "PBEsol": -2.724, "LDA": -2.983, "one-shot HSE06": -2.804, "HSE06": -2.803}, {"member": "polar orthorhombic (Pca2₁), (110)", "r²SCAN+rVV10": -2.868, "r²SCAN": -2.785, "PBEsol": -2.57, "LDA": -2.824, "one-shot HSE06": -2.676, "HSE06": -2.678}, {"member": "tetragonal (P4₂/nmc), (100)", "note": "A film that we count as having left this phase is 0.01 J/m² lower in r²SCAN+rVV10. The bare film that its change counts from is only metastable, 0.30 J/m² over one that has left the phase, in r²SCAN+rVV10.", "r²SCAN+rVV10": -2.917, "r²SCAN": -2.811, "PBEsol": -2.643, "LDA": -3.062, "one-shot HSE06": -2.729, "HSE06": -2.739}], "agreement": {"margin": 0.03, "all methods": {"on_each_member's_sign": {"agree": 7, "disagree": 0}, "on_each_pair's_order": {"agree": 15, "disagree": 4, "too_close_to_tell": 2}}, "r²SCAN against r²SCAN+rVV10": {"on_each_member's_sign": {"agree": 7, "disagree": 0}, "on_each_pair's_order": {"agree": 19, "disagree": 0, "too_close_to_tell": 2}, "mean_difference": 0.0686, "mean_absolute_difference_as_percent_of_the_mean_size": 2.8, "mean_absolute_difference_in_changes_between_members_as_percent_of_their_mean_size": 18.1}, "PBEsol against r²SCAN+rVV10": {"on_each_member's_sign": {"agree": 7, "disagree": 0}, "on_each_pair's_order": {"agree": 20, "disagree": 0, "too_close_to_tell": 1}, "mean_difference": 0.264, "mean_absolute_difference_as_percent_of_the_mean_size": 9.5, "mean_absolute_difference_in_changes_between_members_as_percent_of_their_mean_size": 12.1}, "LDA against r²SCAN+rVV10": {"on_each_member's_sign": {"agree": 7, "disagree": 0}, "on_each_pair's_order": {"agree": 19, "disagree": 2}, "mean_difference": 0.00571, "mean_absolute_difference_as_percent_of_the_mean_size": 1.8, "mean_absolute_difference_in_changes_between_members_as_percent_of_their_mean_size": 32.2}, "one-shot HSE06 against r²SCAN+rVV10": {"on_each_member's_sign": {"agree": 7, "disagree": 0}, "on_each_pair's_order": {"agree": 18, "disagree": 2, "too_close_to_tell": 1}, "mean_difference": 0.168, "mean_absolute_difference_as_percent_of_the_mean_size": 6.1, "mean_absolute_difference_in_changes_between_members_as_percent_of_their_mean_size": 26.2}, "HSE06 against r²SCAN+rVV10": {"on_each_member's_sign": {"agree": 3, "disagree": 0}, "on_each_pair's_order": {"agree": 3, "disagree": 0}, "mean_difference": 0.185, "mean_absolute_difference_as_percent_of_the_mean_size": 6.3, "mean_absolute_difference_in_changes_between_members_as_percent_of_their_mean_size": 9.9}}}, {"quantity": "the mean surface stress, in N/m", "methods_and_checks": ["Single points, in VASP unless another code is named, on r²SCAN+rVV10 structures that the learned potential PET-MAD searched, at 0 K with static nuclei. One-shot HSE06 is HSE06's energy and levels on r²SCAN+rVV10's orbitals, without self-consistency. It hasn't been checked against measurements. A search with twice the effort, from another seed, found a lower form, by over 0.02 J/m², in 3 of 34 films with an ending or moved ions that keep their phase. The largest gain was 0.09 J/m², or 8% of their mean surface energy. The records give the forms so found, but a film with no such start may have missed as much."], "members": [{"member": "monoclinic (P2₁/c), (-101)", "note": "The bare film that its change counts from lies on another cut of the crystal, so that change includes rearranging the film from one cut to the other.", "r²SCAN+rVV10": 1.41}, {"member": "monoclinic (P2₁/c), (011)", "r²SCAN+rVV10": -0.05}, {"member": "monoclinic (P2₁/c), (110)", "r²SCAN+rVV10": -0.35}, {"member": "polar orthorhombic (Pca2₁), (011)", "note": "A film that we count as having left this phase is 0.10 J/m² lower in r²SCAN+rVV10. Its faces have over 11 μC/cm² of uncancelled charge. Any faces with which it leaves its phase are passed over, so its faces needn't be those that it has at other thicknesses. The bare film that its change counts from is only metastable, 0.35 J/m² over one that has left the phase, in r²SCAN+rVV10."}, {"member": "polar orthorhombic (Pca2₁), (101)", "note": "A film that we count as having left this phase is 0.11 J/m² lower in r²SCAN+rVV10. Its faces have over 11 μC/cm² of uncancelled charge. Any faces with which it leaves its phase are passed over, so its faces needn't be those that it has at other thicknesses. The bare film that its change counts from is only metastable, 0.21 J/m² over one that has left the phase, in r²SCAN+rVV10."}, {"member": "polar orthorhombic (Pca2₁), (110)", "r²SCAN+rVV10": -0.53}, {"member": "tetragonal (P4₂/nmc), (100)", "note": "A film that we count as having left this phase is 0.01 J/m² lower in r²SCAN+rVV10. The bare film that its change counts from is only metastable, 0.30 J/m² over one that has left the phase, in r²SCAN+rVV10.", "r²SCAN+rVV10": 0.52}, {"member": "tetragonal (P4₂/nmc), (112)", "note": "A film that we count as having left this phase is 0.15 J/m² lower in r²SCAN+rVV10. Any faces with which it leaves its phase are passed over, so its faces needn't be those that it has at other thicknesses.", "r²SCAN+rVV10": 0.43}]}, {"quantity": "the vacuum's level beside the polarisation's negative face, over that beside its positive one, in eV", "methods_and_checks": ["Single points, in VASP unless another code is named, on r²SCAN+rVV10 structures that the learned potential PET-MAD searched, at 0 K with static nuclei. One-shot HSE06 is HSE06's energy and levels on r²SCAN+rVV10's orbitals, without self-consistency. It hasn't been checked against measurements. A search with twice the effort, from another seed, found a lower form, by over 0.02 J/m², in 3 of 34 films with an ending or moved ions that keep their phase. The largest gain was 0.09 J/m², or 8% of their mean surface energy. The records give the forms so found, but a film with no such start may have missed as much. With hydrogen on the faces, the levels depend on which of several nearly tied arrangements is lowest. In 33 of our first 94 watered films with several forms, those within 0.1 eV of each other differed by over 0.5 eV in the vacuum's step, and by up to 1.9 eV, or 30% of an ionisation energy."], "members": [{"member": "polar orthorhombic (Pca2₁), (011)", "note": "A film that we count as having left this phase is 0.10 J/m² lower in r²SCAN+rVV10. Its faces have over 11 μC/cm² of uncancelled charge. Any faces with which it leaves its phase are passed over, so its faces needn't be those that it has at other thicknesses. The bare film that its change counts from is only metastable, 0.35 J/m² over one that has left the phase, in r²SCAN+rVV10.", "r²SCAN+rVV10": 1.93, "r²SCAN": 1.93, "PBEsol": 1.76, "LDA": 1.78}, {"member": "polar orthorhombic (Pca2₁), (101)", "note": "A film that we count as having left this phase is 0.11 J/m² lower in r²SCAN+rVV10. Its faces have over 11 μC/cm² of uncancelled charge. Any faces with which it leaves its phase are passed over, so its faces needn't be those that it has at other thicknesses. The bare film that its change counts from is only metastable, 0.21 J/m² over one that has left the phase, in r²SCAN+rVV10.", "r²SCAN+rVV10": 2.21, "r²SCAN": 2.22, "PBEsol": 2.02, "LDA": 2.01}], "agreement": {"margin": 0.05, "all methods": {"on_each_member's_sign": {"agree": 2, "disagree": 0}, "on_each_pair's_order": {"agree": 1, "disagree": 0}}, "r²SCAN against r²SCAN+rVV10": {"on_each_member's_sign": {"agree": 2, "disagree": 0}, "on_each_pair's_order": {"agree": 1, "disagree": 0}, "mean_difference": 0.005, "mean_absolute_difference_as_percent_of_the_mean_size": 0.2, "mean_absolute_difference_in_changes_between_members_as_percent_of_their_mean_size": 3.6}, "PBEsol against r²SCAN+rVV10": {"on_each_member's_sign": {"agree": 2, "disagree": 0}, "on_each_pair's_order": {"agree": 1, "disagree": 0}, "mean_difference": -0.18, "mean_absolute_difference_as_percent_of_the_mean_size": 8.7, "mean_absolute_difference_in_changes_between_members_as_percent_of_their_mean_size": 7.1}, "LDA against r²SCAN+rVV10": {"on_each_member's_sign": {"agree": 2, "disagree": 0}, "on_each_pair's_order": {"agree": 1, "disagree": 0}, "mean_difference": -0.175, "mean_absolute_difference_as_percent_of_the_mean_size": 8.5, "mean_absolute_difference_in_changes_between_members_as_percent_of_their_mean_size": 17.9}}}, {"quantity": "the polar shift in the film's middle, as a percentage of the crystal's", "methods_and_checks": ["Single points, in VASP unless another code is named, on r²SCAN+rVV10 structures that the learned potential PET-MAD searched, at 0 K with static nuclei. One-shot HSE06 is HSE06's energy and levels on r²SCAN+rVV10's orbitals, without self-consistency. It hasn't been checked against measurements. A search with twice the effort, from another seed, found a lower form, by over 0.02 J/m², in 3 of 34 films with an ending or moved ions that keep their phase. The largest gain was 0.09 J/m², or 8% of their mean surface energy. The records give the forms so found, but a film with no such start may have missed as much. With hydrogen on the faces, the levels depend on which of several nearly tied arrangements is lowest. In 33 of our first 94 watered films with several forms, those within 0.1 eV of each other differed by over 0.5 eV in the vacuum's step, and by up to 1.9 eV, or 30% of an ionisation energy."], "members": [{"member": "polar orthorhombic (Pca2₁), (011)", "note": "A film that we count as having left this phase is 0.10 J/m² lower in r²SCAN+rVV10. Its faces have over 11 μC/cm² of uncancelled charge. Any faces with which it leaves its phase are passed over, so its faces needn't be those that it has at other thicknesses. The bare film that its change counts from is only metastable, 0.35 J/m² over one that has left the phase, in r²SCAN+rVV10.", "r²SCAN+rVV10": 61.0}, {"member": "polar orthorhombic (Pca2₁), (101)", "note": "A film that we count as having left this phase is 0.11 J/m² lower in r²SCAN+rVV10. Its faces have over 11 μC/cm² of uncancelled charge. Any faces with which it leaves its phase are passed over, so its faces needn't be those that it has at other thicknesses. The bare film that its change counts from is only metastable, 0.21 J/m² over one that has left the phase, in r²SCAN+rVV10.", "r²SCAN+rVV10": 49.0}, {"member": "polar orthorhombic (Pca2₁), (110)", "r²SCAN+rVV10": 94.0}]}]}